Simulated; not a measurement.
{"formula": "CuCrAsO6", "space_group": "P4_2nm", "property": "magnetic ground state among collinear orders", "method": {"name": "r²SCAN+U (U = 3 eV on Cu and 1 eV on Cr)", "program": "dft", "known_error": "On oxides and halides with a U in our tests, it told rightly whether a magnet has a net moment or is an antiferromagnet in 158 of 184, missed measured ordered moments by 0.3 μB on average, and gave an order to 10 of 11 that really have none. Its competing phases and elements may have used any of our builds. Put on one zero, their energies agreed within 0.13 meV per atom in nine of ten, but about one magnetic run in fifty ended in another state."}, "notes": ["The moments are spins alone, and a site's is that within a sphere whose radius is about 0.4 of its atom's shortest bond.", "A label such as O1 counts that element's sites, in the structure's order.", "In our tests on ten oxides and oxychlorides of divalent Cu, the gap in r²SCAN with a U missed measured ones by 0.4 eV on average, and was from 1.0 too narrow to 0.4 too wide."], "caution": "Some of these results are doubtful; see the notes after them.", "structure": {"cell": {"a": 4.401, "c": 8.712}, "sites": [["Cu", "2a", 0, 0, 0], ["Cr", "2a", 0, 0, 0.3314], ["As", "2a", 0, 0, 0.6648], ["O", "4c", 0.1877, 0.1877, 0.5038], ["O", "4c", 0.1971, 0.1971, 0.8228], ["O", "4c", 0.2068, 0.2068, 0.1708]], "relaxed_in": "r²SCAN+U (U = 3 eV on Cu and 1 eV on Cr)", "starting_structure": "a calculated one from the Alexandria database"}, "values": {"magnetic_order": "ferrimagnetic", "kind_of_order_is_decided_in_this_method": true, "net_moment_μB_per_formula_unit": 0.0, "site_moments_μB": {"Cu": 1.01, "Cr": -1.7, "O1": 0.14, "O2": 0.21, "O3": 0.15}, "list_of_orders": [{"order": "the ground state's order (spins opposed in all of the Cr–Cu pairs at 2.87 Å, all at 3.45 Å and all at 5.83 Å)", "energy_meV_per_magnetic_atom": -104}, {"order": "spins opposed in all of the Cr–Cu pairs at 2.87 Å, half at 3.45 Å and all at 5.83 Å", "energy_meV_per_magnetic_atom": -87}, {"order": "spins opposed in all of the Cr–Cu pairs at 2.87 Å, half at 3.45 Å and none at 5.83 Å", "energy_meV_per_magnetic_atom": -87}, {"order": "spins opposed in none of the Cr–Cu pairs at 2.87 Å, all at 3.45 Å and none at 5.83 Å", "energy_meV_per_magnetic_atom": -66}, {"order": "parallel spins", "energy_meV_per_magnetic_atom": 0}]}, "ground_state": {"method": "r²SCAN+U", "program": "dft", "energy_above_hull_meV_per_atom": 96}, "notes_on_the_results": {"notes": ["By their coarse meshes of k-points, the list's energies can be several meV off.", "Spins are opposed in all of the Cr–Cu pairs at 2.89 Å and in all at 3.44 Å.", "This is the lowest state found from 20 collinear starts. The list's distances and energies, per Cu or Cr atom, are from rougher runs with fewer k-points, on the structure relaxed from parallel spins. With the two compared states relaxed and with the full k-points, this state lies 109 meV per Cu or Cr atom below parallel spins. The list leaves out further states, from −60 up.", "The electrons with a U may settle in several states, and this is the lowest that a search found in this cell."]}}